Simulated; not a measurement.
{"formula": "CaRhGaGe2", "space_group": "I-4m2", "property": "Bader charges", "method": {"name": "r²SCAN, with Bader's analysis of the density", "program": "our DFT code", "known_error": "In our tests on over 100 crystals, our DFT code's and VASP's mean charges of an element differed by 0.01 e in the median, and by about 0.3 e at most, in perchlorates, where our DFT code's match a calculation with all the electrons."}, "notes": ["A Bader charge is not an oxidation state: in a salt it's usually smaller, and in an alloy it also counts how the atoms share the space.", "Our own script averages the atoms' charges, and gives any maximum of the density on a bond between two like atoms of a non-metal or metalloid to those atoms.", "Electrons between the atoms, as in an electride, count as an atom's unless the density has a maximum there."], "values": {"mean_charges_e": {"Ca": 1.39, "Rh": -0.73, "Ga": 0.33, "Ge": -0.49}, "mean_basin_volumes_Å3": {"Ca": 13.7, "Rh": 20.9, "Ga": 15.3, "Ge": 20.7}}, "structure": {"cell": {"a": 4.094, "c": 10.882}, "sites": [["Ca", "2a", 0, 0, 0], ["Rh", "2c", 0, 0.5, 0.25], ["Ga", "2d", 0, 0.5, 0.75], ["Ge", "4e", 0, 0, 0.3844]], "relaxed_in": "r²SCAN", "starting_structure": "a calculated one from the Alexandria database"}, "ground_state": {"method": "r²SCAN", "program": "our DFT code", "energy_above_hull_meV_per_atom": 101, "magnetic_order": "none"}, "run_times": {"this_property": ["Our DFT code, r²SCAN single point with Bader charges (5 atoms, 972 k-points): 9 s on 4 vCPUs (AMD EPYC)."]}}